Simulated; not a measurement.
{"formula": "Ba4Bi3", "space_group": "I-43d", "property": "surface energy and work function", "of": {"face": "(2 1 1)", "terminations": ["Ba, with Ba at 0.63 Å and Bi at 1.18 Å beneath it as cut", "Ba, with Bi at 1.27 Å beneath it as cut"]}, "method": {"name": "r²SCAN+rVV10 on a slab", "program": "dft", "known_error": "In our r²SCAN tests, work functions were 0.2 eV too low on average and up to 0.7 (37 faces of 16 crystals), and five elements' mean surface energies within 21% of measurement; compounds' are untested."}, "notes": ["The surface stress is rough: in our test on one face of a metal, it went from 0.8 to 1.9 N/m with the mesh and the thickness.", "The cut breaks 14.6 Ba–Bi (3.56 to 3.78 Å) and 7.3 Ba–Ba (4.05 Å) bonds per nm², for the two new faces together.", "The slab's two sides differ, so its energy and stress are their means, and any pair of numbers is in the order of the terminations.", "The slab is bare and stoichiometric. A learned potential (PET-OMat) chose its cut and starting positions, from which r²SCAN+rVV10 relaxed it, with its middle held. A reconstruction may have been missed, and no other thickness was tried.", "The values leave out spin–orbit coupling.", "The remaining notes are on the crystal's structure and ground state.", "A real form can lie above another if it is made at high pressure or temperature. DFT can also misrank two forms, as r²SCAN puts rutile above anatase, and hcp Co above bcc."], "caution": "The crystal's structure or ground state is in some doubt; see the notes after the results.", "values": {"mean_surface_energy_J_per_m2": 0.6, "work_function_eV": [2.47, 2.87], "mean_tensile_surface_stress_averaged_over_directions_N_per_m": 0.2, "outer_atoms_move_out_from_slab_middle_A": [{"Ba": -0.3}, {"Ba": -0.2}]}, "structure": {"cell": {"a": 10.593}, "sites": [["Ba", "16c", 0.0734, 0.0734, 0.0734], ["Bi", "12a", 0.375, 0, 0.25]], "relaxed_in": "r²SCAN+rVV10", "starting_structure": "a measured one from the Crystallography Open Database", "slab": {"atoms": 42, "thickness_A": 13.0, "surface_cell": {"a": 9.17, "b": 14.98, "gamma": 90.0}}}, "ground_state": {"method": "r²SCAN+rVV10", "program": "dft", "energy_above_hull_meV_per_atom": 22, "magnetic_order": "none"}, "notes_on_the_results": {"notes": ["Another cut of this face gives 0.62 J/m², as the mean of its two sides.", "The remaining notes are on the crystal's structure and ground state.", "The crystal lies 22 meV per atom above another structure of this formula, one built by analogy with a form of Ba₄P₃, in space group Pbam.", "Spin–orbit coupling takes the ground state's density of states at the Fermi level from 1.05 to 0.56 per eV per atom. So large a change may come from a sharp peak, and is then unreliable."]}, "run_times": {"this_property": ["The learned potential PET-OMat, first guess at the structure, which DFT may not use (14 atoms): 11 s on 4 vCPUs (Intel Xeon).", "The learned potential PET-OMat, screening and relaxations of candidate slabs, 3 runs (at most 112 atoms): from 61 s (1 face) to 4.0 min (8 faces) on 16 vCPUs, summing to 6.1 min.", "r²SCAN+rVV10 relaxation in a fixed cell, 4 runs (cell with vacuum): from 75 s to 3.1 min (both of those: 28 atoms, 16 k-points, 5 steps) on 16 vCPUs (Intel Xeon), summing to 9.9 min.", "r²SCAN+rVV10 single point, 7 runs: from 82 s (28 atoms, 36 k-points, cell with vacuum) to 3.1 min (42 atoms, 24 k-points, cell with vacuum) on 16 vCPUs (Intel Xeon), summing to 15 min.", "r²SCAN+rVV10 single point with band energies, 2 runs (28 atoms, 36 k-points, cell with vacuum): 2.8 min (bands at 12 k-points) and 3.0 min (bands at 14 k-points) on 16 vCPUs (Intel Xeon).", "Together these used 9.7 vCPU-hours.", "These runs were for 4 cuts of its faces together."]}}